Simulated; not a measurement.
{"formula": "PbMn7O12", "space_group": "Im-3", "property": "plasma frequency and Fermi velocity", "method": {"name": "r²SCAN+U (U = 1.7 eV on Mn)", "program": "The DFT code and BoltzTraP2 26.3.1", "known_error": "In our tests on 28 metals, its plasma frequencies missed the measured ones by 13% in the median and were mostly too high, most of all in the magnets Fe and FeSn, at 1.7 and 2.6 times the measured."}, "notes": ["BoltzTraP2 interpolated the bands from 148 irreducible k-points. The sums over the Fermi surface are at 300 K, without spin–orbit coupling. The plasma frequency is Drude's, unscreened. All electrons are taken to have one mean free path λ, which isn't calculated. Correlations that make electrons heavier are left out.", "These figures depend on the U, and this method can leave a real Mott insulator metallic.", "These are the figures of the magnetic order that is given, and can change much with that order.", "The remaining notes are on the crystal's structure and ground state.", "r²SCAN+U can choose the wrong magnetic order, or give one to a crystal that really has none."], "caution": "The crystal's structure or ground state is in some doubt; see the notes after the results.", "values": {"plasma_frequency_eV": 2.7, "rms_fermi_velocity_1e5_m_per_s": 4.83, "resistivity_times_mean_free_path_1e-16_ohm_m2": 32.8, "spin_polarisation_of_current_percent": 100}, "structure": {"cell": {"a": 7.448}, "sites": [["Pb", "2a", 0, 0, 0], ["Mn", "6b", 0, 0.5, 0.5], ["Mn", "8c", 0.25, 0.25, 0.25], ["O", "24g", 0, 0.1813, 0.3141]], "relaxed_in": "r²SCAN+U (U = 1.7 eV on Mn)", "starting_structure": "a calculated one from the Materials Project"}, "ground_state": {"method": "r²SCAN+U", "program": "dft", "energy_above_hull_meV_per_atom": 17, "magnetic_order": "ferromagnetic", "kind_of_order_is_decided_in_this_method": false}, "notes_on_the_results": {"notes": ["The mean plasma frequency is 2.70 eV for the majority spin and 0.00 eV for the minority spin, which add in squares. In these sums the two spins have 0.12 and 0.00 states per eV and atom. With one relaxation time, the current's spin polarisation is 100%, in favour of the majority spin.", "The remaining notes are on the crystal's structure and ground state.", "The Mn ions lie on a symmetry axis and, by a rough count from the net moment, may have their d level partly filled, and no run started from a Jahn–Teller distortion that alternates from ion to ion. So r²SCAN+U could have missed a gap that needs such a distortion, or an order of the orbitals or charges.", "The crystal comes out as a metal with its U, which suits insulators: a U favours moments, and an order of charges or orbitals that would open a gap can be missed."]}, "run_times": {"this_property": ["r²SCAN+U single point with band energies, 5 runs (20 atoms, 8×8×8 k-mesh, spin-polarised): from 14 s (bands at 24 k-points) to 61 s (bands at 320 k-points) on 16 vCPUs (AMD EPYC), summing to 2.8 min.", "BoltzTraP2, band interpolation and Boltzmann transport, 3 runs (20 atoms, 5 bands): from 4 s (24 irreducible k-points) to 5 s (148 irreducible k-points) on 4 vCPUs (AMD EPYC), summing to 13 s.", "Together these used 45 vCPU-minutes."]}}